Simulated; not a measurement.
{"formula": "YCuF5", "space_group": "C2/c", "property": "relaxed structure and formation energy", "method": {"name": "r²SCAN+U (U = 3 eV on Cu)", "program": "dft", "known_error": "On oxides, oxysalts and halides of mono- and divalent Cu in our tests, each left out of the fit of its elements' energies, it missed measured formation enthalpies by 0.02 eV per atom on average. Its competing phases and elements may have used one too. Put on one zero, their energies agreed within 0.13 meV per atom in nine of ten, but about one magnetic run in fifty ended in another state."}, "notes": ["A learned potential took the relaxation's first steps, and DFT finished it. No distortion of lower symmetry was looked for, except any that an order of spins or orbitals brings, so the crystal may be unstable against one.", "The hull is built from a list of measured and predicted phases of these elements, in the same method. Most of those were relaxed by a learned potential and then loosely by DFT, which in a few left the potential's cell as it was.", "The energies of the metals with a U, and of O₂, F₂ and Cl₂, each have a shift that is fitted to measured formation enthalpies.", "A label such as F1 counts that element's sites, in the structure's order.", "The formation energy is relative to hcp Y (ferromagnetic in r²SCAN, unlike the real metal; the moments lower that metal by about 40 meV per Y atom), Cu's fitted energy and F₂'s fitted energy.", "In our tests on five chlorides and bromides, the gap in r²SCAN with a U was up to 1.5 eV too narrow. We have tested no fluoride, whose gap may be several eV too narrow.", "r²SCAN+U can choose the wrong magnetic order, or give one to a crystal that really has none."], "caution": "Some of these results are doubtful; see the notes after them.", "values": {"formation_energy_eV_per_atom": -3.32, "energy_above_hull_meV_per_atom": 57, "band_gap_eV": 3.26, "gap_is_direct": false, "least_direct_gap_eV": 3.28, "density_g_per_cm3": 4.07, "volume_Å3_per_atom": 14.43, "magnetic_order": "antiferromagnetic", "kind_of_order_is_decided_in_this_method": true, "net_moment_μB_per_formula_unit": 0.0, "dimensions_of_bonding": 3, "is_polar": false, "nearest_neighbours_Å": {"Cu–F": 1.87, "Y–F": 2.16}, "neighbours": {"Y": "7 F at 2.16 to 2.29 Å [YF₇ pentagonal bipyramid]", "Cu": "6 F (2 at 1.87, 2 at 1.98 and 2 at 2.26 Å) [CuF₆ octahedron, uneven bonds, angles 75 to 105°]", "F1": "2 Cu at 1.98 Å (133° apart) and 1 Y at 2.28 Å", "F2": "2 Y at 2.23 and 2.29 Å and 1 Cu at 2.26 Å", "F3": "1 Cu at 1.87 Å and 1 Y at 2.16 Å"}, "shortest_distances_of_other_pairs_Å": {"Y–Cu": 3.56, "Cu–Cu": 3.64, "Y–Y": 3.73}, "lowest_mixture_of_other_formulas": [{"formula": "YF3", "space_group": "Pnma", "share_of_atoms": 0.571, "formation_energy_eV_per_atom": -4.502, "structure_is_from": "the Materials Project"}, {"formula": "CuF2", "space_group": "P2_1/c", "share_of_atoms": 0.429, "formation_energy_eV_per_atom": -1.878, "structure_is_from": "the Materials Project"}], "energy_above_that_mixture_meV_per_atom": 57}, "structure": {"cell": {"a": 8.737, "b": 6.935, "c": 7.274, "beta": 113.56}, "sites": [["Y", "4e", 0, 0.4416, 0.25], ["Cu", "4a", 0, 0, 0], ["F", "4e", 0, 0.1131, 0.25], ["F", "8f", 0.0147, 0.3224, 0.9639], ["F", "8f", 0.2314, 0.0358, 0.6237]], "relaxed_in": "r²SCAN+U (U = 3 eV on Cu)", "before_relaxation": {"source": "a calculated one from the Alexandria database", "space_group": "C2/c", "cell": {"a": 8.772, "b": 7.163, "c": 7.273, "beta": 112.92}, "sites": [["Y", "4e", 0, 0.4411, 0.25], ["Cu", "4a", 0, 0, 0], ["F", "4e", 0, 0.1148, 0.25], ["F", "8f", 0.0152, 0.3268, 0.9633], ["F", "8f", 0.2306, 0.0398, 0.6248]]}}, "notes_on_the_results": {"notes": ["Through its 7 F, Y shares edges with 2 Y and 2 Cu, and corners with 4 Cu. Through its 6 F, Cu shares edges with 2 Y, and corners with 4 Y and 2 Cu (Cu–F–Cu 133°).", "Another structure of this formula, one from the Materials Project in space group Immm, lies 167 meV per atom above the crystal.", "Occupations of the d shells' natural orbitals, out of 1 for each spin, with U = 3 eV on Cu: Cu, majority 1.00, 0.99 × 4 and minority 1.00 × 2, 0.99 × 2, 0.19.", "The electrons with a U may settle in several states, and this is the lowest that a search found in this cell.", "The band gap is indirect, from the zone-boundary point k = (0.5, 0.5, 0) to a point near k = (0.47, 0, 0). The least direct gap lies at the zone-boundary point k = (0.5, 0.5, 0). Here k is in the reciprocal axes of the conventional cell."]}, "run_times": {"relaxation_and_ground_state": ["The learned potential PET-MAD, first guess at the structure, which DFT may not use (14 atoms): 17 s on 4 vCPUs (AMD EPYC).", "r²SCAN+U single point, 9 runs (14 atoms): from 8 s (48 k-points, light settings) to 22 s (48 k-points, spin-polarised) on 4 vCPUs (AMD EPYC), summing to 2.4 min.", "r²SCAN+U single point, 10 runs (spin-polarised): from 11 s (28 atoms, 24 k-points, light settings) to 31 s (56 atoms, 12 k-points, light settings) on 16 vCPUs (AMD EPYC), summing to 3.4 min.", "r²SCAN+U search for the lowest filling of the orbitals, 2 runs (14 atoms, 16 k-points, spin-polarised, light settings): 14 to 40 s each on 4 vCPUs (AMD EPYC).", "r²SCAN+U relaxation (14 atoms, 48 k-points, spin-polarised, 7 steps): 11 s on 16 vCPUs (AMD EPYC).", "r²SCAN+U single point with band energies, 2 runs (14 atoms, 243 k-points, spin-polarised): 29 s (bands at 110 k-points) and 40 s (bands at 191 k-points) on 16 vCPUs (AMD EPYC).", "Together these used 90 vCPU-minutes."]}}